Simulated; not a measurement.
{"formula": "Ti2Mn2IrPtAl2", "space_group": "P-4m2", "property": "electric field gradients and quadrupole couplings", "method": {"name": "r²SCAN", "program": "our DFT code", "known_error": "These runs use our DFT code's usual PAW data, as the ground state did."}, "notes": ["The gradients are for atoms at rest. Vzz is the tensor's principal value of largest size. A coupling is the size of eQVzz/h, for the isotope's tabulated quadrupole moment Q (Stone, IAEA, INDC(NDS)-0833, 2021). A site's number counts its element's sites in the structure's order.", "Spin–orbit coupling is left out, which can move the gradients at and beside Ir and Pt. In our tests it moved some heavy elements' by next to nothing, and Bi's in Bi₂Se₃ by over half.", "We haven't compared a gradient at Pt with measurement, so the known error doesn't cover it.", "The gradients are those of the magnetic state, whose order, uneven filling of the orbitals or slight distortion can give a site a gradient or an asymmetry that the structure's symmetry forbids. Where it makes a site's atoms differ, the largest is given. An NQR line leaves out the hyperfine field of that order, which would split it.", "The remaining notes are on the crystal's structure and ground state.", "r²SCAN can give a metal moments that are too large, or that the real one lacks, and can choose the wrong order."], "values": {"sites": {"Ti": {"Vzz_1e21_V_per_m2": -0.41, "asymmetry": 0.45, "isotope": "49Ti", "quadrupole_coupling_size_MHz": 2.46, "highest_NQR_line_MHz": 0.516}, "Mn1": {"Vzz_1e21_V_per_m2": 1.19, "asymmetry": 0.0, "isotope": "55Mn", "quadrupole_coupling_size_MHz": 9.5, "highest_NQR_line_MHz": 2.85}, "Mn2": {"Vzz_1e21_V_per_m2": -2.53, "asymmetry": 0.0, "isotope": "55Mn", "quadrupole_coupling_size_MHz": 20.2, "highest_NQR_line_MHz": 6.05}, "Ir": {"Vzz_1e21_V_per_m2": -2.81, "asymmetry": 0.0, "Vzz_axis": "along c", "isotope": "191Ir", "quadrupole_coupling_size_MHz": 55.4, "highest_NQR_line_MHz": 27.7}, "Pt": {"Vzz_1e21_V_per_m2": 2.87, "asymmetry": 0.0}, "Al": {"Vzz_1e21_V_per_m2": 0.16, "asymmetry": 0.78, "isotope": "27Al", "quadrupole_coupling_size_MHz": 0.571, "highest_NQR_line_MHz": 0.156}}}, "structure": {"cell": {"a": 4.293, "c": 6.101}, "sites": [["Ti", "2g", 0, 0.5, 0.2337], ["Mn", "1a", 0, 0, 0], ["Mn", "1c", 0.5, 0.5, 0.5], ["Ir", "1b", 0.5, 0.5, 0], ["Pt", "1d", 0, 0, 0.5], ["Al", "2g", 0, 0.5, 0.7594]], "relaxed_in": "r²SCAN", "starting_structure": "a calculated one from the Open Quantum Materials Database"}, "ground_state": {"method": "r²SCAN", "program": "our DFT code", "energy_above_hull_meV_per_atom": 28, "magnetic_order": "antiferromagnetic"}, "repeats": [{"of": "a calculation of field gradients", "report": ["Electric field gradients at Ir, by VASP in r²SCAN, for the crystal at rest. Vzz is the tensor's principal value of largest size, in 10²¹ V/m², and η its asymmetry. C_Q is the size of eQVzz/h, for ¹⁹¹Ir, which has spin 3/2 and Q = +816 mb. Every atom is held where it was in our DFT code's calculation of the field gradients.", "Ir: Vzz = −1.11 along c and η = 0, so ¹⁹¹Ir has C_Q = 22.0 MHz and its NQR line at 11.0 MHz.", "Vzz at other sites: Ti −0.46, Mn1 +1.33, Mn2 −2.34, Pt +1.30, Al +0.23.", "Spin–orbit coupling is left out, which can move the gradients at and beside Ir and Pt.", "The number of sites follows from the structure, which the repeat holds, so it isn't checked.", "In our repeats of about 150 crystals, VASP's gradients of over 10²¹ V/m² at Os to Hg differed in size from those of our DFT code by a median 19%, and were the larger four times in five."]}], "notes_on_the_results": {"notes": ["By Löwdin's projections in our DFT code, Ir's d orbitals hold 8.01 electrons, and dxy + dx²−y² − (dxz + dyz)/2 − dz² is −0.06, with z along the axis of Vzz. These counts move charge from anions to cations, so they compare only between sites with like neighbours, and to about 0.03 electron. A positive imbalance makes Vzz more positive, but uneven p orbitals, which aren't counted, often outweigh it.", "The gradient at Pt is what is left of large parts that cancel.", "The gradient at Ir is less sure than the known error says.", "At Ti, Mn1, Mn2, Pt and Al, a coarser mesh of k-points may change the gradient by up to a quarter, or by 0.04 × 10²¹ V/m² where it is small."]}, "run_times": {"this_property": ["Our DFT code, r²SCAN single point with electric field gradients (16 atoms, 864 k-points, spin-polarised): 2.6 min on 16 vCPUs (Intel Xeon).", "Our DFT code, r²SCAN single point with electric field gradients on a coarser k-mesh as a check (16 atoms, 392 k-points, spin-polarised): 2.0 min on 4 vCPUs (Intel Xeon).", "Our DFT code, r²SCAN single point (16 atoms, 392 k-points, spin-polarised): 66 s on 16 vCPUs (AMD EPYC).", "Together these used 68 vCPU-minutes."]}}